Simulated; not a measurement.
{"material": "amorphous Si₄₅H₂₈N₂₇ at 1.981 g/cm³", "nominal_atomic_percent": {"H": 28.0, "N": 27.0, "Si": 45.0}, "how_its_cells_were_made": "Learned potentials (NEPs) cooled 6 melts of about 124 atoms (starting temperature 3100 to 3500 K) at 6.7 to 31 K/ps, at the stated density. Of several coolings of each, the amorphous one of lowest energy was annealed by the learned potential PET-MAD. The amorphous ones were 6 from NEP89. VASP, in r²SCAN+rVV10 without spin, then relaxed each glass's atoms at 0 K. Springs hindered gas molecules from forming while it was hot. The density is an input. So fast a quench leaves far more dangling bonds than a real film has, and the composition may really crystallise or unmix.", "cells": 5, "density": {"method": "It's an input.", "g_per_cm3": 1.98}, "pressure": {"method": "The static pressure at that density, in r²SCAN+rVV10 by our DFT code.", "known_error": "It was within 1.5 GPa of VASP's in 19 films. It depends on the quench, and isn't a prediction of a deposited film's stress.", "gpa": -1.6}, "thermal_conductivity": {"method": "Calculated by the harmonic theory of Allen and Feldman, in r²SCAN+rVV10 without spin, by our plane-wave PAW DFT code. That relaxed each cell's atoms again at its volume, to 0.003 eV/Å, and found its force constants by perturbation theory, at 500 eV and the k-point (¼, ¼, ¼). They were interpolated to 4×4×4 wavevectors, with the long-ranged forces of the Born charges. Those forces are left out in cells 1, 3, 4 and 5, and the levels there are smeared by 0.05 eV. A mode's diffusivity sums its couplings to the others by the heat flux, and we gave that sum's delta function a Gaussian's standard deviation of 1.3 to 1.4 meV, which is four spacings of the lower half of the modes. The modes have Bose–Einstein statistics, and the structure is frozen at every temperature. Anharmonicity, the long free paths of sound waves, any electrons' heat and a film's interfaces are left out.", "known_error": "It failed its check, and can read far too low. For 17 films of silicon nitride, silicon and carbon at room temperature, it gave a median 0.7 of the measured value, and 0.4 to 1.0 for eight in ten. It told them apart no better than one constant does. Hydrogenated silicon came out at a third of the measured value, and a bulk diamond-like carbon at under a tenth. Three carbon films read 0.8 to 1.5 at room temperature, and 0.4 to 0.9 at 100 K.", "numerical_tests": "In tests on ten networks' cells, more k-points moved the value at 300 K by 1% or less, and the Born charges' forces by up to 3%. Twice the atoms raised silicon's by 11%. VASP's force constants, with our own sum, agreed within about 1% in one cell.", "at_300_k_w_per_m_k": 0.579, "its_standard_error_over_the_cells": 0.02, "by_cell_at_300_k_w_per_m_k": {"1": 0.588, "2": 0.638, "3": 0.532, "4": 0.578, "5": 0.558}, "thermal_diffusivity_at_300_k_mm2_per_s": 0.351, "by_temperature_w_per_m_k": {"100 K": 0.296, "150 K": 0.41, "200 K": 0.487, "250 K": 0.541, "300 K": 0.579, "400 K": 0.628, "500 K": 0.657, "600 K": 0.675}, "notes_on_the_results": {"cautions": ["Cell 1: Its response to a field was very uneven, or off by over 10% by the program's estimate, so it was run again without the field.", "Cell 5: Its response to a field was very uneven, or off by over 10% by the program's estimate, so it was run again without the field."]}}, "minimum_thermal_conductivity": {"method": "Cahill and Pohl's formula, for comparison, with the speeds of sound from Voigt's averages of VASP's r²SCAN+rVV10 elastic constants. For those a learned potential proposed how the ions follow a strain.", "known_error": "For 17 films, the value at 300 K was a median 0.75 of the measured one, and 0.55 to 1.5 for eight in ten. It told them apart no better than one constant does.", "longitudinal_and_transverse_speeds_km_per_s": [6.9, 4.05], "at_300_k_w_per_m_k": 1.2, "at_high_temperature_w_per_m_k": 1.4}, "thermodynamics": {"method": "Our harmonic sums over the same r²SCAN+rVV10 modes of our DFT code, at constant volume.", "known_error": "They weren't checked against measurements. They leave out anharmonicity, expansion, the glass transition and the configurational entropy.", "heat_capacity_j_per_g_k": {"100 K": 0.271, "150 K": 0.443, "200 K": 0.596, "250 K": 0.726, "300 K": 0.833, "400 K": 0.993, "500 K": 1.1, "600 K": 1.17}, "vibrational_entropy_at_300_k_j_per_k_and_mole_of_atoms": 12.4, "zero_point_energy_mev_per_atom": 131.0}, "vibrations": {"method": "Our sums over the same harmonic r²SCAN+rVV10 modes and Allen–Feldman diffusivities of our DFT code, with the cells pooled. A participation ratio is 1 where all atoms share a mode's energy equally.", "known_error": "They weren't checked against measurements. In four cells of various glasses, VASP's wavenumbers agreed within about 5 cm⁻¹ (root mean square). So small a cell describes the lowest band poorly, and overstates a localised mode's participation ratio.", "columns": ["per cent of the modes", "their mean diffusivity in mm²/s", "per cent of the conductivity at 300 K", "their mean participation ratio at Γ", "per cent of the infrared intensity at Γ, by the Born charges of cell 2"], "by_wavenumber_per_cm": {"0 to 200": [15.0, 0.633, 47.1, 0.3, 0.7], "200 to 400": [22.1, 0.38, 36.3, 0.37, 3.6], "400 to 600": [18.5, 0.185, 11.6, 0.25, 7.0], "600 to 800": [13.6, 0.078, 2.3, 0.13, 22.8], "800 to 1000": [16.9, 0.113, 2.6, 0.16, 51.3], "1000 to 1200": [3.8, 0.046, 0.2, 0.07, 3.6], "1200 to 1400": [0.4, 0.004, 0.0, 0.02, 1.2], "1400 to 1600": [0.3, 0.0, 0.0, 0.02, 0.1], "1600 to 1800": [0.2, 0.008, 0.0, 0.01, 3.1], "1800 to 2000": [0.1, 0.0, 0.0, 0.01, 0.0], "2000 to 2200": [3.9, 0.003, 0.0, 0.01, 3.1], "2200 to 2400": [3.0, 0.003, 0.0, 0.01, 3.2], "2400 to 2600": [0.1, 0.0, 0.0, 0.01, 0.0], "3000 to 3200": [0.1, 0.0, 0.0, 0.01, 0.0], "3200 to 3400": [0.1, 0.0, 0.0, 0.01, 0.0], "3400 to 3600": [1.8, 0.0, 0.0, 0.01, 0.4], "3600 to 3800": [0.2, 0.0, 0.0, 0.02, 0.0]}}, "notes_on_the_results": {"remarks": ["One melt gave no relaxation. The relaxation stalled."]}, "run_times": ["r²SCAN+rVV10 relaxation, perturbation theory with a field and Allen–Feldman sums in our DFT code, 3 runs (123 to 124 atoms): 1,701 to 3,149 s each on 16 vCPUs (AMD EPYC).", "r²SCAN+rVV10 relaxation, perturbation theory and Allen–Feldman sums in our DFT code, 4 runs (123 to 124 atoms): 1,623 to 2,618 s each on 16 vCPUs (AMD EPYC)."]}